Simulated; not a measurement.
{"series": "Ti adatoms at steps of Os", "what_changes": "the step", "about": "These values are gathered from the members' own records, and the series may have further members that aren't given here. A pair of members is compared in the methods that have both. The methods disagree on it if two put it in opposite orders, each by more than any stated margin, and it's otherwise too close to tell if one is within that margin. Signs are counted likewise. A percentage is null where the mean size is within the margin. Agreement between methods doesn't show that they're right.", "quantities": [{"quantity": "barrier for hopping along the step's foot, in eV", "methods_and_checks": ["Plane-wave PAW in the DFT code. Sites and paths were searched on a learned potential that was corrected to each member's first method, and were converged in every semilocal one, while any hybrid's values are single points. The steps lie only four to six rows apart, and wider terraces weren't tried. That, the slab's thinness and its k-mesh can each move a small value by a large part of itself. A barrier for hopping is the highest saddle on the lowest route that was found from the adatom's lowest site to a copy of it, less that site's energy. Against 5 measured barriers along steps, r²SCAN+rVV10's median error is 35% (0.27 eV), and against 10 measured Ehrlich–Schwoebel barriers it is 0.15 eV (120% of their mean size), with 0.68 eV the worst. PBEsol's are 39% and 136%, and RPBE's 30% and 98%. Always guessing the median measured value would err by 18% and 0.05 eV (44%), so both miss our marks. It was noticed afterwards that one measured descent probably counts from a trap at the step's brink. Counted so, r²SCAN+rVV10's median error falls to 0.10 eV (85%), which still misses. Real steps have kinks, at which descent can be easier."], "members": [{"member": "a B step (with a triangular microfacet) of Os(0001)", "r²SCAN+rVV10": 0.377, "PBEsol": 0.343, "RPBE": 0.338}, {"member": "an A step (with a square microfacet) of Os(0001)", "note": "Its own record lists a doubt.", "r²SCAN+rVV10": 0.831, "PBEsol": 0.838, "RPBE": 0.786}], "agreement": {"margin": 0.02, "all methods": {"on_each_member's_sign": {"agree": 2, "disagree": 0}, "on_each_pair's_order": {"agree": 1, "disagree": 0}}, "PBEsol against r²SCAN+rVV10": {"on_each_member's_sign": {"agree": 2, "disagree": 0}, "on_each_pair's_order": {"agree": 1, "disagree": 0}, "mean_difference": -0.0135, "mean_absolute_difference_as_percent_of_the_mean_size": 3.4, "mean_absolute_difference_in_changes_between_members_as_percent_of_their_mean_size": 9.0}, "RPBE against r²SCAN+rVV10": {"on_each_member's_sign": {"agree": 2, "disagree": 0}, "on_each_pair's_order": {"agree": 1, "disagree": 0}, "mean_difference": -0.042, "mean_absolute_difference_as_percent_of_the_mean_size": 7.0, "mean_absolute_difference_in_changes_between_members_as_percent_of_their_mean_size": 1.3}}}, {"quantity": "Ehrlich–Schwoebel barrier, by a hop, in eV", "methods_and_checks": ["Plane-wave PAW in the DFT code. Sites and paths were searched on a learned potential that was corrected to each member's first method, and were converged in every semilocal one, while any hybrid's values are single points. The steps lie only four to six rows apart, and wider terraces weren't tried. That, the slab's thinness and its k-mesh can each move a small value by a large part of itself. An Ehrlich–Schwoebel barrier is the descent's saddle less that of the terrace's hop. Against 5 measured barriers along steps, r²SCAN+rVV10's median error is 35% (0.27 eV), and against 10 measured Ehrlich–Schwoebel barriers it is 0.15 eV (120% of their mean size), with 0.68 eV the worst. PBEsol's are 39% and 136%, and RPBE's 30% and 98%. Always guessing the median measured value would err by 18% and 0.05 eV (44%), so both miss our marks. It was noticed afterwards that one measured descent probably counts from a trap at the step's brink. Counted so, r²SCAN+rVV10's median error falls to 0.10 eV (85%), which still misses. Real steps have kinks, at which descent can be easier."], "members": [{"member": "a B step (with a triangular microfacet) of Os(0001)"}, {"member": "an A step (with a square microfacet) of Os(0001)", "note": "Its own record lists a doubt."}]}, {"quantity": "Ehrlich–Schwoebel barrier, by exchange, in eV", "methods_and_checks": ["Plane-wave PAW in the DFT code. Sites and paths were searched on a learned potential that was corrected to each member's first method, and were converged in every semilocal one, while any hybrid's values are single points. The steps lie only four to six rows apart, and wider terraces weren't tried. That, the slab's thinness and its k-mesh can each move a small value by a large part of itself. An Ehrlich–Schwoebel barrier is the descent's saddle less that of the terrace's hop. Against 5 measured barriers along steps, r²SCAN+rVV10's median error is 35% (0.27 eV), and against 10 measured Ehrlich–Schwoebel barriers it is 0.15 eV (120% of their mean size), with 0.68 eV the worst. PBEsol's are 39% and 136%, and RPBE's 30% and 98%. Always guessing the median measured value would err by 18% and 0.05 eV (44%), so both miss our marks. It was noticed afterwards that one measured descent probably counts from a trap at the step's brink. Counted so, r²SCAN+rVV10's median error falls to 0.10 eV (85%), which still misses. Real steps have kinks, at which descent can be easier."], "members": [{"member": "a B step (with a triangular microfacet) of Os(0001)"}, {"member": "an A step (with a square microfacet) of Os(0001)", "note": "Its own record lists a doubt."}]}, {"quantity": "energy at the step's foot, from the terrace, in eV", "methods_and_checks": ["Plane-wave PAW in the DFT code. Sites and paths were searched on a learned potential that was corrected to each member's first method, and were converged in every semilocal one, while any hybrid's values are single points. The steps lie only four to six rows apart, and wider terraces weren't tried. That, the slab's thinness and its k-mesh can each move a small value by a large part of itself. It is negative where the step's foot binds the adatom more strongly than the terrace does. It wasn't checked against measurements."], "members": [{"member": "a B step (with a triangular microfacet) of Os(0001)"}, {"member": "an A step (with a square microfacet) of Os(0001)", "note": "Its own record lists a doubt."}]}, {"quantity": "adsorption energy at the step's foot, in eV", "methods_and_checks": ["Plane-wave PAW in the DFT code. Sites and paths were searched on a learned potential that was corrected to each member's first method, and were converged in every semilocal one, while any hybrid's values are single points. The steps lie only four to six rows apart, and wider terraces weren't tried. That, the slab's thinness and its k-mesh can each move a small value by a large part of itself. An adsorption energy is from the clean slab and the free atom, and is negative where the atom binds. Against 26 measured adsorption energies of metal atoms, nearly all on metals, r²SCAN+rVV10's median error is 26% (0.53 eV; always guessing the measured median gives 15%), and it binds too strongly in 21. That misses our mark of 10%."], "members": [{"member": "a B step (with a triangular microfacet) of Os(0001)", "r²SCAN+rVV10": -6.415, "PBEsol": -7.26, "RPBE": -6.072}, {"member": "an A step (with a square microfacet) of Os(0001)", "note": "Its own record lists a doubt.", "r²SCAN+rVV10": -7.061, "PBEsol": -7.836, "RPBE": -6.645}], "agreement": {"margin": 0.02, "all methods": {"on_each_member's_sign": {"agree": 2, "disagree": 0}, "on_each_pair's_order": {"agree": 1, "disagree": 0}}, "PBEsol against r²SCAN+rVV10": {"on_each_member's_sign": {"agree": 2, "disagree": 0}, "on_each_pair's_order": {"agree": 1, "disagree": 0}, "mean_difference": -0.81, "mean_absolute_difference_as_percent_of_the_mean_size": 12.0, "mean_absolute_difference_in_changes_between_members_as_percent_of_their_mean_size": 10.8}, "RPBE against r²SCAN+rVV10": {"on_each_member's_sign": {"agree": 2, "disagree": 0}, "on_each_pair's_order": {"agree": 1, "disagree": 0}, "mean_difference": 0.38, "mean_absolute_difference_as_percent_of_the_mean_size": 5.6, "mean_absolute_difference_in_changes_between_members_as_percent_of_their_mean_size": 11.3}}}]}